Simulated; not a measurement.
{"formula": "Ti3TaN4", "space_group": "Pm-3m", "property": "a calculation that gave no result", "of": {"calculation": "a search for hops corrected by DFT", "settings": {"ion": "N", "by": "vacancy", "directions": 1}}, "method": {"name": "a search for hops corrected by DFT, for the crystal as relaxed in r²SCAN", "program": "UPET 0.3.1, and the DFT code"}, "structure": {"cell": {"a": 4.28}, "sites": [["Ti", "3c", 0, 0.5, 0.5], ["Ta", "1a", 0, 0, 0], ["N", "1b", 0.5, 0.5, 0.5], ["N", "3d", 0.5, 0, 0]], "relaxed_in": "r²SCAN", "starting_structure": "an ordered model of a disordered alloy, made by putting other elements into a structure from the Materials Project or the Crystallography Open Database and relaxing it with the learned potential PET-OMat"}, "ground_state": {"method": "r²SCAN", "program": "dft", "energy_above_hull_meV_per_atom": 64, "magnetic_order": "none"}, "notes_on_the_results": {"notes": ["No barrier is given for N by vacancies, since DFT didn't settle the saddle in 10 steps from the learned potential's structure. The search ran in the learned potential PET-MAD, in a supercell of 64 atoms that repeats every 8.6 Å, with the crystal's lattice held. The vacancy is neutral, since the crystal is a metal. In PET-MAD the perfect supercell is slightly unstable: relaxed from small random shifts, its atoms end up to 0.08 Å from their sites, and its energy falls by 2.7 meV per atom, or 0.17 eV in all. The hops are those of the distorted supercell, with one of each kind standing for the rest. As the potential relaxes it, without DFT, the vacancy is lowest at N2. It is 0.53 eV higher at N1. Energies are counted from the vacancy's lowest form, and the potential's values, with the same correction for the cell's size, are in brackets. Those come from structures that the potential relaxed and DFT didn't. The vacancy's hop calculated in r²SCAN is one from N2 to N1, of 3.03 Å along ⟨110⟩, with its saddle at 3.02 eV (3.16). DFT's steps broke off before they had settled the saddle at 3.02 eV, so that energy is only the last step's, and is no result. The potential's own energies, on structures that it relaxed and DFT didn't, give 3.16 eV. Taken as they stand, DFT's give a path in all three directions at 3.02 eV, which includes −0.21 eV for the cell's size, from structures that the potential relaxed and DFT didn't. That figure comes from a run that broke down, so it is no result. In the supercell the potential has 3.38 eV for the saddle that limits its own easiest path, and on the same structures, with no atom moved, a second potential, PET-OMat, has 3.05 eV."]}, "run_times": {"this_calculation": ["The learned potential PET-MAD, relaxations and nudged elastic bands for a vacancy's hops (63 atoms, at least 2 paths, minima and saddles relaxed again with 255 atoms): 4.9 min on 16 vCPUs (Intel Xeon).", "The learned potential PET-MAD, finite-difference Hessian to precondition DFT's steps, 2 runs (63 atoms): 47 to 56 s each on 4 vCPUs (AMD EPYC).", "r²SCAN single point, 18 runs (63 atoms, 5×5×5 k-mesh): 78 s to 2.7 min each on 16 vCPUs (AMD EPYC), summing to 36 min.", "Together these used 11 vCPU-hours."]}}